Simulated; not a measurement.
{"formula": "Ni6CuSn", "space_group": "P-6m2", "property": "relaxed structure and formation energy", "method": {"name": "r²SCAN", "program": "dft", "known_error": "On magnetic metals in our tests, it missed measured formation enthalpies by 0.08 eV per atom and volumes by 2% on average. Its competing phases and elements may have used any of our builds. Put on one zero, their energies agreed within 0.13 meV per atom in nine of ten, but about one magnetic run in fifty ended in another state."}, "notes": ["A learned potential took the relaxation's first steps, and DFT finished it. No distortion of lower symmetry was looked for, except any that an order of spins or orbitals brings, so the crystal may be unstable against one.", "The values with spin–orbit coupling rest on a further run, with no atom moved and the spins started along c. All the others leave it out.", "The hull is built from a list of measured and predicted phases of these elements, in the same method. Most of those were relaxed by a learned potential and then loosely by DFT, which in a few left the potential's cell as it was.", "In our tests the cohesive energies of 22 transition metals missed by 0.4 eV per atom on average, and a compound carries its elements' errors in proportion.", "The states at the Fermi level are averaged over about 0.1 eV.", "A label such as Ni1 counts that element's sites, in the structure's order.", "The formation energy is relative to ferromagnetic fcc Ni, fcc Cu and grey Sn.", "Our list of phases has no other structure of this formula, so none was compared.", "r²SCAN puts grey tin, the reference for Sn, about 0.1 eV per atom too far below white tin, the metal (against the real difference in Mehl et al., arXiv:2010.07168). So a metal's formation energy can be about 0.1 eV too high for each Sn atom, as our fit to measured intermetallics also finds, with a wide scatter. That changes its energy above the hull only where elemental Sn is a competing phase.", "r²SCAN can give a metal moments that are too large, or that the real one lacks, and can choose the wrong order."], "values": {"formation_energy_eV_per_atom": 0.009, "energy_above_hull_meV_per_atom": 76, "cohesive_energy_eV_per_atom": 4.38, "band_gap_eV": 0.0, "states_at_fermi_level_per_eV_per_atom": 0.98, "unenhanced_sommerfeld_coefficient_mJ_per_K2_per_mol_of_atoms": 2.3, "density_g_per_cm3": 9.46, "volume_Å3_per_atom": 11.72, "magnetic_order": "ferromagnetic", "kind_of_order_is_decided_in_this_method": true, "net_moment_μB_per_formula_unit": 2.55, "formation_energy_with_spin_orbit_eV_per_atom": 0.009, "band_gap_with_spin_orbit_eV": 0.0, "states_at_fermi_level_with_spin_orbit_per_eV_per_atom": 1.0, "dimensions_of_bonding": 3, "is_polar": false, "nearest_neighbours_Å": {"Ni–Ni": 2.42, "Ni–Cu": 2.54, "Ni–Sn": 2.56}, "neighbours": {"Ni1": "8 Ni (2 at 2.42, 4 at 2.51 and 2 at 2.70 Å), 2 Cu at 2.56 Å and 2 Sn at 2.59 Å [anticuboctahedron]", "Ni2": "8 Ni (4 at 2.51, 2 at 2.55 and 2 at 2.57 Å), 2 Cu at 2.54 Å and 2 Sn at 2.56 Å [anticuboctahedron]", "Cu": "12 Ni (6 at 2.54 and 6 at 2.56 Å) [anticuboctahedron]", "Sn": "12 Ni (6 at 2.56 and 6 at 2.59 Å) [anticuboctahedron]"}, "shortest_distances_of_other_pairs_Å": {"Cu–Sn": 3.61}, "lowest_mixture_of_other_formulas": [{"formula": "Ni", "share_of_atoms": 0.562}, {"formula": "Ni3Sn2", "space_group": "Pnma", "share_of_atoms": 0.312, "formation_energy_eV_per_atom": -0.215, "structure_is_from": "the Materials Project"}, {"formula": "Cu", "share_of_atoms": 0.125}], "energy_above_that_mixture_meV_per_atom": 76}, "structure": {"cell": {"a": 5.122, "c": 4.127}, "sites": [["Ni", "3j", 0.5093, 0.4907, 0], ["Ni", "3k", 0.8329, 0.1671, 0.5], ["Cu", "1a", 0, 0, 0], ["Sn", "1d", "1/3", "2/3", 0.5]], "relaxed_in": "r²SCAN", "before_relaxation": {"source": "a calculated one from the Alexandria database", "space_group": "P-6m2", "cell": {"a": 5.176, "c": 4.176}, "sites": [["Ni", "3j", 0.5086, 0.4914, 0], ["Ni", "3k", 0.8333, 0.1667, 0.5], ["Cu", "1a", 0, 0, 0], ["Sn", "1d", "1/3", "2/3", 0.5]]}}, "run_times": {"relaxation_and_ground_state": ["The learned potential PET-OMat, first guess at the structure, which DFT may not use (8 atoms): 6 s on 4 vCPUs (AMD EPYC).", "r²SCAN single point, 9 runs (8 atoms): from 16 s (441 k-points, light settings) to 92 s (1,200 k-points, spin-polarised) on 4 vCPUs (Intel Xeon), summing to 5.7 min.", "r²SCAN single point, 5 runs (16 atoms, spin-polarised): from 17 s (216 k-points, light settings) to 82 s (600 k-points) on 16 vCPUs (Intel Xeon), summing to 4.4 min.", "r²SCAN relaxation, 2 runs (spin-polarised, 5 steps): 26 s (8 atoms, 576 k-points) and 56 s (16 atoms, 210 k-points) on 16 vCPUs (Intel Xeon).", "r²SCAN single point, 2 runs (8 atoms, 441 k-points, spin-polarised, light settings): 1.8 to 7.5 min each on 4 vCPUs (Intel Xeon).", "r²SCAN single point (16 atoms, 240 k-points, spin-polarised, light settings): 8.5 min on 32 vCPUs (Intel Xeon).", "r²SCAN single point, with its SCF unconverged (16 atoms, 240 k-points, spin-polarised, light settings): 8.6 min on 16 vCPUs (Intel Xeon).", "r²SCAN single point with band energies (8 atoms, 1,200 k-points, bands at 209 k-points, spin-polarised): 39 s on 16 vCPUs (Intel Xeon).", "r²SCAN single point with density of states (8 atoms, 252 k-points, 2,016-point k-mesh for the density of states, spin-polarised): 74 s on 4 vCPUs (Intel Xeon).", "r²SCAN+SOC single point with density of states (8 atoms, 252 k-points, 2,016-point k-mesh for the density of states): 45 s on 16 vCPUs (Intel Xeon).", "Together these used 9.8 vCPU-hours."]}}